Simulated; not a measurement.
{"formula": "SrMg2ReN4", "space_group": "Pmn2_1", "property": "altermagnetism and spin splitting", "method": {"name": "r²SCAN", "program": "dft", "known_error": "Its classing of a given order agreed with a second analysis for all 137 antiferromagnets in our tests, so it is as sure as the calculated order and structure."}, "notes": ["These values belong to the calculated collinear order, which may well not be the real one, and another order would have others.", "In the calculated order, spins are opposed in half of the Re–Re pairs at 5.16 Å and in all at 5.50 Å. The real crystal's pattern can be another.", "The values leave out spin–orbit coupling.", "The remaining notes are on the crystal's structure and ground state.", "The magnetic orders were compared without spin–orbit coupling, which is strong on Re, and can change which is lowest.", "r²SCAN can choose the wrong magnetic order, or give one to a crystal that really has none."], "caution": "The crystal's structure or ground state is in some doubt; see the notes after the results.", "structure": {"cell": {"a": 7.465, "b": 5.711, "c": 5.504}, "sites": [["Sr", "2a", 0, 0.1881, 0], ["Mg", "4b", 0.247, 0.3232, 0.4857], ["Re", "2a", 0, 0.8019, 0.4757], ["N", "2a", 0, 0.1287, 0.5248], ["N", "2a", 0, 0.7629, 0.1401], ["N", "4b", 0.1986, 0.6605, 0.6145]], "relaxed_in": "r²SCAN", "starting_structure": "a calculated one from the Alexandria database"}, "values": {"is_altermagnet": false, "largest_spin_moment_within_a_sphere_μB": 0.34, "best_other_order_less_best_altermagnet_meV_per_magnetic_atom": -21}, "ground_state": {"method": "r²SCAN", "program": "dft", "energy_above_hull_meV_per_atom": 59, "magnetic_order": "antiferromagnetic"}, "notes_on_the_results": {"notes": ["It isn't an altermagnet, since a translation takes one spin's atoms to the other's, which makes the two spins' bands the same at every k-point. Of the orders that were searched, the best altermagnet lies 21 meV per Re higher. That compares the best order of each sort on the structure and k-points of the search's rougher runs, and so leaves out what each gains by relaxing.", "The remaining notes are on the crystal's structure and ground state.", "Calculated moments can open a gap as narrow as this crystal's in one that is really a metal, as r²SCAN's do in TaSe₂, though a real gap may also be wider."]}}